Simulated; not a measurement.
{"formula": "Rb2Cd2PdBr8", "space_group": "C2/m", "property": "spin–orbit splittings at the band edges", "method": {"name": "r²SCAN with spin–orbit coupling", "program": "dft", "known_error": "In our tests on 11 semiconductors with no atom heavier than tellurium, r²SCAN's split-off energies were typically 5% under the measured ones (in Carrier and Wei, arXiv:cond-mat/0403409), while its gaps are usually too narrow, and its spin splittings have had only one test against measurement (Sakano et al., arXiv:1205.3005)."}, "notes": ["The bands, and so the gap, were made self-consistent with spin–orbit coupling, with no atom moved.", "The crystal has an inversion, which with time reversal keeps every level twofold, so no band's spins are split.", "Coordinates of k are in the reciprocal axes of the conventional cell.", "The remaining notes are on the crystal's structure and ground state.", "In our tests on compounds of Rh, Ir, Pd, Pt or Au with oxygen or a halogen, the gap in r²SCAN+rVV10 was typically 30 to 50% narrower than HSE06's, which may itself be too wide."], "values": {"r²SCAN_gap_without_the_coupling_eV": 1.79, "r²SCAN_gap_with_the_coupling_eV": 1.74, "valence_top_at": "zone-boundary point k = (0.5, 0.5, 0)", "conduction_bottom_at": "near k = (0.09, 0.51, −0.06)", "valence_spin_splitting_meV": 0, "valence_spin_splitting_coefficient_α_eV_Å": 0, "conduction_spin_splitting_meV": 0, "conduction_spin_splitting_coefficient_α_eV_Å": 0}, "structure": {"cell": {"a": 12.174, "b": 7.009, "c": 9.574, "beta": 107}, "sites": [["Rb", "4i", 0.3905, 0, 0.1747], ["Cd", "4i", 0.1293, 0, 0.4064], ["Pd", "2a", 0, 0, 0], ["Br", "4i", 0.0957, 0, 0.6878], ["Br", "4i", 0.3496, 0, 0.5071], ["Br", "8j", 0.1279, 0.2402, 0.1485]], "relaxed_in": "r²SCAN+rVV10", "starting_structure": "a calculated one from the Open Quantum Materials Database"}, "ground_state": {"method": "r²SCAN+rVV10", "program": "dft", "energy_above_hull_meV_per_atom": 36, "magnetic_order": "none"}, "notes_on_the_results": {"notes": ["Without the coupling, the valence edge at the zone-boundary point k = (0.5, 0.5, 0) has three levels within 303 meV. With it, the second pair of levels there lies 203 meV lower than the first, and the third 387 meV lower. The closest fit to one threefold level has a split-off energy of 204 meV. That doesn't count as a value, since levels so far apart may be unrelated, and fit by chance.", "Without the coupling, the conduction edge isn't a threefold level that lies clear of the other bands, so it gets no split-off energy."]}, "run_times": {"this_property": ["r²SCAN single point, 2 runs (13 atoms): 18 s (30 k-points) and 33 s (108 k-points) on 4 vCPUs (Intel Xeon).", "r²SCAN single point with band energies, 2 runs (13 atoms, 30 k-points): 8 s (bands at 49 k-points) and 24 s (bands at 74 k-points) on 16 vCPUs (Intel Xeon).", "r²SCAN single point with band energies (13 atoms, 30 k-points, bands at 15 k-points): 22 s on 4 vCPUs (Intel Xeon).", "r²SCAN+SOC single point with band energies (13 atoms, 30 k-points, with a search for the band edges over many further k-points): 21 s on 16 vCPUs (Intel Xeon).", "Together these used 19 vCPU-minutes."]}}